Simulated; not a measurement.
{"formula": "NaTl3Cu4Te2O12", "space_group": "C2/m", "property": "band gap", "method": {"name": "HSE06, without phonons or spin–orbit coupling, but for the values that name the coupling", "program": "dft", "known_error": "In our tests on nine magnetic oxides of copper, HSE06's gap was always wider than the measured one, by 1.4 eV on average."}, "notes": ["Whether the gap is direct is judged in the zone of the magnetic cell, which is twice as large as the crystal's primitive cell and folds its bands.", "Excitations within a partly filled d shell can absorb light far below this gap.", "That is with the moments along c, and is only an estimate, since a magnet's band edges may be other states in the two methods.", "The remaining notes are on the crystal's structure and ground state.", "r²SCAN binds monovalent Cu in oxides too weakly against divalent Cu and the metal, by about 0.1 eV for each Cu atom in our test against measurement. So it makes Cu₂O unstable against CuO and Cu, though the real one is stable.", "r²SCAN can choose the wrong magnetic order, or give one to a crystal that really has none."], "structure": {"cell": {"a": 13.003, "b": 9.377, "c": 5.236, "beta": 104.82}, "sites": [["Na", "2a", 0, 0, 0], ["Tl", "2b", 0, 0.5, 0], ["Tl", "4h", 0, 0.2501, 0.5], ["Cu", "8j", 0.2368, 0.1639, 0.2594], ["Te", "4i", 0.2128, 0, 0.764], ["O", "4i", 0.1116, 0, 0.4352], ["O", "4i", 0.3046, 0, 0.1333], ["O", "8j", 0.1415, 0.1505, 0.9062], ["O", "8j", 0.1981, 0.3567, 0.352]], "relaxed_in": "r²SCAN", "starting_structure": "a calculated one from the Materials Project"}, "values": {"band_gap_eV": 3.09, "gap_type": "indirect", "least_direct_gap_eV": 3.26, "band_gap_with_spin_orbit_eV": 3.07, "sizes_of_the_largest_moments_within_atomic_spheres_μB": {"Cu": 0.73, "O": 0.13}}, "ground_state": {"method": "r²SCAN", "program": "dft", "energy_above_hull_meV_per_atom": 10, "band_gap_eV": 1.24, "band_gap_with_spin_orbit_eV": 1.22, "magnetic_order": "antiferromagnetic"}, "notes_on_the_results": {"notes": ["The gap with spin–orbit coupling is HSE06's, less the 0.02 eV that the coupling takes from the gap in r²SCAN on this structure."]}, "run_times": {"this_property": ["HSE06 single point with band energies (44 atoms, 16 k-points, bands at 3 k-points, spin-polarised): 2.3 min on 32 vCPUs (AMD EPYC)."]}}